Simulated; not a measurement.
{"formula": "BaSn3O4", "space_group": "P-62c", "property": "dielectric response", "method": {"name": "r²SCAN perturbation theory, at 0 K", "program": "dft", "known_error": "In our tests against measurements, in r²SCAN, electronic permittivities of main-group and closed-shell compounds were typically 4% too high (65 crystals), and static ones under 20 were 4% off (85, mostly measured at room temperature)."}, "notes": ["The indices and the reflectance, at normal incidence, hold well below the gap and above the vibrations, and the polarisability is by Clausius and Mossotti's relation. A single permittivity is a mean over directions, and the single index and the reflectance follow from the mean electronic permittivity. The principal indices are listed lowest first, and the birefringence is their spread.", "Tensors have x along a and y in the plane of a and b, and a Born tensor is that of the atom at its site's listed position, with a row for each direction of the field. An element's sites are numbered in the structure's order.", "The listed frequencies are harmonic, at Γ and transverse, with each degenerate set given once. Stability away from Γ wasn't calculated.", "The static permittivity is for a cell that keeps its shape, so it leaves out any part from a piezoelectric strain.", "The values leave out spin–orbit coupling.", "The remaining notes are on the crystal's structure and ground state.", "The gap in r²SCAN is typically 20 to 30% too narrow, by our tests."], "structure": {"cell": {"a": 7.706, "c": 6.069}, "sites": [["Ba", "2c", "1/3", "2/3", 0.25], ["Sn", "6h", 0.3464, 0.162, 0.25], ["O", "2d", "2/3", "1/3", 0.25], ["O", "6g", 0.3832, 0, 0]], "relaxed_in": "r²SCAN", "starting_structure": "a calculated one, made by putting other elements into a structure from the Materials Project or the Crystallography Open Database and relaxing it with the learned potential PET-OMat"}, "values": {"static_permittivity": 12.7, "electronic_permittivity": 5.5, "ionic_permittivity": 7.19, "refractive_index": 2.34, "principal_refractive_indices": [2.319, 2.319, 2.395], "birefringence": 0.076, "reflectance_below_the_gap": 0.162, "electronic_polarisability_Å3_per_formula_unit": 22.3, "static_permittivity_tensor": [[11.9, 0, 0], [0, 11.9, 0], [0, 0, 14.3]], "electronic_permittivity_tensor": [[5.38, 0, 0], [0, 5.38, 0], [0, 0, 5.73]], "born_charges_e": [{"site": "Ba", "mean": 2.82, "tensor": [[2.79, 0.03, 0], [-0.03, 2.79, 0], [0, 0, 2.88]]}, {"site": "Sn", "mean": 2.58, "tensor": [[2.46, 0.16, 0], [0.24, 2.43, 0], [0, 0, 2.85]]}, {"site": "O1", "mean": -2.7, "tensor": [[-3.33, 0.53, 0], [-0.53, -3.33, 0], [0, 0, -1.44]]}, {"site": "O2", "mean": -2.62, "tensor": [[-2.1, 0, 0], [0, -2.43, -0.92], [0, -1.28, -3.33]]}], "infrared_active_frequencies_cm-1": [61, 92, 99, 101, 130, 133, 150, 261, 269, 377, 447, 488, 511, 629], "permittivity_that_each_adds": [0.39, 0.58, 0.22, 0.38, 0.17, 0.45, 0.55, 1.02, 0.95, 0.25, 1.38, 0.0, 0.8, 0.03], "other_optical_frequencies_cm-1": [75, 87, 94, 111, 130, 150, 175, 185, 190, 216, 332, 336, 374, 380, 518, 629], "highest_polar_longitudinal_frequency_cm-1": 633}, "ground_state": {"method": "r²SCAN", "program": "dft", "energy_above_hull_meV_per_atom": 33, "magnetic_order": "none"}, "notes_on_the_results": {"notes": ["Of the 7.19 that the ions add to the mean permittivity, 1.38 comes from the vibration at 447 cm⁻¹ (kinetic energy 93% O), 1.02 from that at 261 cm⁻¹ (87% O and 12% Sn) and 0.95 from that at 269 cm⁻¹ (93% O). The lowest vibration that adds 0.1 or more is at 61 cm⁻¹ (48% Sn and 46% Ba), and adds 0.39. The polar vibrations' mean frequency, weighted by what each adds and taken over inverse squares, is 147 cm⁻¹.", "The lowest optical vibration's kinetic energy is 48% Sn and 46% Ba, and the highest one's 96% O."]}, "run_times": {"this_property": ["r²SCAN DFPT Γ-point phonons, permittivity and Born charges with their ground state (16 atoms, 80 k-points, further k-points of its own for the field's response): 66 s on 16 vCPUs (AMD EPYC)."]}}